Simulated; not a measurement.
{"formula": "RbAuPuSe3", "space_group": "Cmcm", "property": "relaxed structure and formation energy", "method": {"name": "r²SCAN+rVV10", "program": "dft", "known_error": "On compounds of Pa to Cm in our tests, with or without rVV10, it missed over 50 measured formation enthalpies by 0.07 to 0.08 eV per atom and 147 volumes by 2.2% on average."}, "notes": ["A learned potential took the relaxation's first steps, and DFT finished it. No distortion of lower symmetry was looked for, except any that an order of spins or orbitals brings, so the crystal may be unstable against one.", "The values with spin–orbit coupling rest on a further run, with no atom moved and the spins started along c. All the others leave it out. With Pa to Cm we haven't tested the coupling's effect on the formation energy against measurement, and it can differ much between functionals and between programs.", "The hull is built from a list of measured and predicted phases of these elements, in the same method. Most of those were relaxed by a learned potential and then loosely by DFT, which in a few left the potential's cell as it was.", "In our tests the cohesive energies of 22 transition metals missed by 0.4 eV per atom on average, and a compound carries its elements' errors in proportion.", "In our tests the cohesive energies of Th to Cm missed by up to 1 eV per atom.", "The density takes Pu's mass number as 244.", "A label such as Se1 counts that element's sites, in the structure's order.", "The formation energy is relative to bcc Rb, fcc Au, distorted δ-Pu (not its usual form, antiferromagnetic in r²SCAN+rVV10, unlike the real metal) and trigonal Se.", "Our list of phases has no other structure of this formula, so none was compared.", "A partly filled 5f shell has several states in r²SCAN, and a calculation can end in one that is up to 0.1 eV per atom above the lowest, with another gap and another ranking of the magnetic orders.", "The moments on plutonium are the spins alone, without the orbital moment, which opposes the spin and is usually as large or larger. The real moments on plutonium, and their order, may be quite different, or they may vanish. With five 5f electrons plutonium's real moment is about 1 μB at most, and with six it is zero, so a larger spin here doesn't mean a larger real moment.", "Plutonium has no stable isotope, so this crystal is radioactive.", "r²SCAN+rVV10 can choose the wrong magnetic order, or give one to a crystal that really has none."], "caution": "Some of these results are doubtful; see the notes after them.", "structure": {"cell": {"a": 4.211, "b": 14.833, "c": 10.72}, "sites": [["Rb", "4c", 0, 0.2522, 0.25], ["Au", "4c", 0, 0.547, 0.25], ["Pu", "4a", 0, 0, 0], ["Se", "4c", 0, 0.9352, 0.25], ["Se", "8f", 0, 0.3729, 0.5405]], "relaxed_in": "r²SCAN+rVV10", "before_relaxation": {"source": "a calculated one from the Alexandria database", "space_group": "Cmcm", "cell": {"a": 4.237, "b": 15.433, "c": 10.736}, "sites": [["Rb", "4c", 0, 0.2514, 0.25], ["Au", "4c", 0, 0.5446, 0.25], ["Pu", "4a", 0, 0, 0], ["Se", "4c", 0, 0.9361, 0.25], ["Se", "8f", 0, 0.3772, 0.5393]]}}, "values": {"formation_energy_eV_per_atom": -1.27, "energy_above_hull_meV_per_atom": 0, "cohesive_energy_eV_per_atom": 4.01, "band_gap_eV": 0.17, "gap_is_direct": false, "least_direct_gap_eV": 0.42, "density_g_per_cm3": 7.57, "volume_Å3_per_atom": 27.9, "magnetic_order": "antiferromagnetic", "kind_of_order_is_decided_in_this_method": true, "net_moment_μB_per_formula_unit": 0.0, "formation_energy_with_spin_orbit_eV_per_atom": -1.281, "band_gap_with_spin_orbit_eV": 0.13, "dimensions_of_bonding": 3, "is_polar": false, "nearest_neighbours_Å": {"Au–Se": 2.54, "Pu–Se": 2.85, "Rb–Se": 3.43}, "neighbours": {"Rb": "8 Se (2 at 3.43, 2 at 3.59 and 4 at 3.60 Å)", "Au": "4 Se (2 at 2.54 and 2 at 2.68 Å) [AuSe₄ tetrahedron, angles 104 to 124°]", "Pu": "6 Se (2 at 2.85 and 4 at 2.86 Å) [PuSe₆ octahedron, angles 85 to 95°]", "Se1": "2 Au at 2.68 Å, 2 Pu at 2.85 Å and 2 Rb at 3.43 Å", "Se2": "1 Au at 2.54 Å, 2 Pu at 2.86 Å and 3 Rb (1 at 3.59 and 2 at 3.60 Å)"}, "shortest_distances_of_other_pairs_Å": {"Au–Pu": 3.48, "Rb–Au": 3.7}, "lowest_mixture_of_other_formulas": [{"formula": "RbPu2Se6", "space_group": "Immm", "share_of_atoms": 0.375, "formation_energy_eV_per_atom": -1.411, "structure_is_by_analogy": true}, {"formula": "RbPuSe2", "space_group": "R-3m", "share_of_atoms": 0.333, "formation_energy_eV_per_atom": -1.82, "structure_is_by_analogy": true}, {"formula": "RbAuSe2", "space_group": "P4/mbm", "share_of_atoms": 0.167, "formation_energy_eV_per_atom": -0.691, "structure_is_by_analogy": true}, {"formula": "Au", "share_of_atoms": 0.125}], "energy_above_that_mixture_meV_per_atom": -18}, "notes_on_the_results": {"notes": ["Through its 4 Se, Au shares edges with 4 Pu, and corners with 2 Au (Au–Se–Au 104°). Through its 6 Se, Pu shares edges with 4 Au and 2 Pu, and corners with 2 Pu (Pu–Se–Pu 141°). That count leaves out Rb.", "Against the structure on which the magnetic orders were first compared, the lowest one's relaxation strains the crystal by up to 1.2% and shifts atoms by up to 0.06 Å.", "Its gap is called direct or indirect in the zone of the magnetic cell, which is twice as large as the crystal's primitive cell and folds its bands. r²SCAN puts the filled 5f levels of plutonium too high and the empty ones too low, so the real gap may be much wider than r²SCAN's.", "Spin–orbit coupling changes the gap by at most a third, and on average narrows the direct gaps by under a third of the least one, so the bands are taken not to be inverted by it. Its band edges weren't searched for again with spin–orbit coupling, so its gap with that may be too wide."]}, "run_times": {"relaxation_and_ground_state": ["The learned potential PET-OMat, first guess at the structure, which DFT may not use (12 atoms): 5 s on 4 vCPUs (AMD EPYC).", "r²SCAN+rVV10 single point (12 atoms, 48 k-points, spin-polarised): 2.1 min on 4 vCPUs (Intel Xeon).", "r²SCAN+rVV10 single point, 14 runs (spin-polarised): from 47 s (12 atoms, 81 k-points, light settings) to 3.1 min (24 atoms, 60 k-points) on 16 vCPUs (Intel Xeon), summing to 24 min.", "r²SCAN+rVV10 relaxation, 3 runs (spin-polarised): from 2.8 min (12 atoms, 81 k-points, 8 steps) to 14 min (24 atoms, 60 k-points, 7 steps) on 16 vCPUs, summing to 23 min.", "r²SCAN+rVV10 single point with band energies, 4 runs (24 atoms, spin-polarised): from 3.9 min (60 k-points, bands at 65 k-points) to 5.3 min (20 k-points, bands at 12 k-points) on 16 vCPUs (Intel Xeon), summing to 18 min.", "r²SCAN+rVV10+SOC single point with band energies (24 atoms, 20 k-points, bands at 12 k-points): 11 min on 16 vCPUs (AMD EPYC).", "Together these used 21 vCPU-hours."]}}